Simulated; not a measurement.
{"formula": "BaInGaF6", "space_group": "P3m1", "property": "point defect", "of": {"defect": "Ga on In's site"}, "method": {"name": "r²SCAN supercell at one k-point, searched from several starting structures in PBEsol, corrected for its size, and set against HSE06's band edges", "program": "VASP 6.6.1, with our DFT code for the band edges and the permittivity, and pydefect 0.10.1 for the correction"}, "notes": ["Charges from +2 to −2 were calculated, in a supercell of 54 atoms whose images lie 9.9 Å apart. There, at one mean-value k-point, away from Γ, VASP relaxed 17 defect structures with PBEsol, and then, with r²SCAN, the best at each charge that the defect held. A relaxation stops, often at its first step in the second functional, once it is predicted to gain under 4 meV more in the first or 8 meV in the second, and that gain is counted. One that runs out of steps may have up to 50 meV left. The size correction (after Kumagai and Oba) uses a static permittivity of 19 to 29 by axis.", "An electron that might trap itself beside it wasn't sought. Only the nearest neighbours are listed, so longer bonds may be left out.", "The remaining notes are on the crystal's structure and ground state.", "The gap of a halide in r²SCAN is typically 25 to 35% too narrow, by our tests."], "caution": "Some of these results are doubtful; see the notes after them.", "values": {"stable_charges": null, "transition_levels": null, "formation_energy_with_fermi_level_at_valence_band_top_eV": null, "formation_energy_with_fermi_level_in_mid_gap_eV": null}, "structure": {"cell": {"a": 5.736, "c": 4.709}, "sites": [["Ba", "1a", 0, 0, 0], ["In", "1b", "1/3", "2/3", 0.4682], ["Ga", "1c", "2/3", "1/3", 0.6732], ["F", "3d", 0.5093, 0.4907, 0.9032], ["F", "3d", 0.8302, 0.1698, 0.4653]], "relaxed_in": "r²SCAN", "starting_structure": "a calculated one from the Alexandria database"}, "ground_state": {"method": "r²SCAN", "program": "our DFT code", "energy_above_hull_meV_per_atom": 43, "magnetic_order": "none"}, "notes_on_the_results": {"notes": ["The band edges are HSE06's, by our DFT code, 4.8 eV apart. Aligned by the mean electrostatic potential, HSE06's valence-band top lies 0.38 eV below r²SCAN's, and its conduction-band bottom 0.28 eV above r²SCAN's, whose gap is 4.15 eV with the supercell's settings. Unless it is said below, a deep level stays put while those edges move, so its depth changes by that edge's shift.", "The defect's levels aren't settled, since at a charge of +2 and −2 the whole cell rearranged. Started from the same rearrangement, the perfect supercell gains nothing that matters in PBEsol, so the rearrangement is the defect's own, and reaches too far for this cell.", "The study goes on without counting those runs of the defect, so none of the numbers below is settled. That leaves no calculated state at a charge of +2, though one there may be stable. It may lie far lower, so any formation energy below may be far too high, and any charge beyond those that were calculated is a guess. As the Fermi level rises through the gap, the defect's charge goes from +1 to 0, then −2. (+1/0) lies 1.51 eV above the valence-band top and 3.30 eV below the conduction-band bottom: its hole traps itself on a single In (one with 9 F neighbours). That comes from the closed shell's own orbital, counted from the band edge, which avoids the self-interaction that spreads such a carrier. This level moves with that edge, so HSE06's shift is no part of its depth. This study doesn't try the perfect crystal, which may trap a hole as deeply by itself. (0/−2) lies 3.42 eV above the valence-band top and 1.39 eV below the conduction-band bottom. It takes more than one electron at once (negative U), and there the charge −1 lies 0.85 eV higher.", "At a charge of 0, it has 9 F at 2.38 to 2.90 Å, where In had 12 F at 2.69 to 3.18 Å (of which 3 F are now 3.48 Å away), and lies 0.4 Å off the site. At a charge of −2, it has 8 F at 2.03 to 3.24 Å, where In had 12 F at 2.69 to 3.18 Å (of which 4 F are now 3.19 to 3.43 Å away), and lies 0.3 Å off the site, and one F atom has moved 1.1 Å towards the defect's site. At a charge of +1 the defect has the trapped hole. 66% of its orbital is on one In. The In's 9 bonds to F, of 2.66 to 2.87 Å, shorten by between 0.07 and 0.39 Å. The In moves 0.37 Å relative to those neighbours.", "Formation energy, not settled: 0.75 eV with the Fermi level in mid-gap (−0.76 eV at the valence-band top and −2.03 eV at the conduction-band bottom), under the conditions of growth that favour the defect most, with chemical potentials, counted from the elements at 0 K, of −0.39 eV for Ga and 0.00 eV for In, in equilibrium with elemental In, solid InF₂ from Alexandria and solid InGaF₆ from Alexandria. Under the conditions that favour it least, it costs 0.12 eV more. Where the energy is below zero, the defect would form until it had moved the Fermi level. These energies put the crystal 43 meV per atom above its competing phases of other formulas, so it is taken as level with them, which narrows the chemical potentials' range or fixes them.", "At a charge of +1 the defect can capture an electron from the conduction-band bottom, which frees 3.30 eV. Its luminescence isn't settled, since its levels aren't, so these numbers are only for information. The atoms then move, by 4.9 amu^½ Å in mass-weighted distance, and give 1.48 eV to phonons, so the emission peaks at 1.83 eV. Of that relaxation, 0.54 eV is the correction for the cell's size, mostly for the ions' polarisation beyond it. The motion and its forces are only those within the cell. By the forces that set off that motion, the phonons' mean energy is 37 meV, and so the Huang–Rhys factor is 40. That makes the band 0.55 eV wide at half its height in the cold, and 0.70 eV at 300 K. The two states' parabolas cross 0.57 eV up, which is the classical barrier to capture without light. Any error in HSE06's gap passes into these energies.", "At a charge of +2 and −2 at least one starting structure didn't settle, or rearranged the whole cell, and is left out.", "These further numbers aren't settled. States at a charge of +2 and −2 aren't counted, since the whole cell rearranged. If they are counted, then by r²SCAN's own states, at +2, +1, 0, −1 and −2, without the trapped one, (+2/0) lies 1.36 eV above the valence-band top, and (0/−2) lies 1.74 eV below the conduction-band bottom."], "on_the_method": {"known_error": "This sort of defect wasn't checked systematically, but donors' levels deeper than 0.1 eV were 0.4 eV from measured ones on average, and anion vacancies' 0.6 eV; formation energies were 0.5 eV off for Schottky and Frenkel pairs, nearly all in halides, and a like calculation of neutral oxygen vacancies was 0.8 eV off."}}, "run_times": {"this_property": ["Our DFT code, r²SCAN single point (9 atoms, 80 k-points): 8 s on 4 vCPUs (Intel Xeon).", "Our DFT code, HSE06 single point (9 atoms, 48 k-points): 15 s on 16 vCPUs (Intel Xeon).", "Our DFT code, r²SCAN single point with band energies (9 atoms, 150 k-points, bands at 4 k-points): 9 s on 4 vCPUs (Intel Xeon).", "Our DFT code, r²SCAN DFPT Γ-point phonons, permittivity and Born charges with their ground state (9 atoms, 80 k-points, further k-points of its own for the field's response): 34 s on 16 vCPUs (Intel Xeon).", "pydefect, finite-size charge corrections, 22 runs: 2 to 3 s each on 4 vCPUs, summing to 47 s.", "Its runs, timed or not, include those on the perfect crystal, and any on an element, but not those behind its hull of competing phases."]}}